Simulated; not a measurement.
{"formula": "MnS", "space_group": "Amm2", "property": "magnetic ground state among collinear orders", "method": {"name": "r²SCAN", "program": "dft", "known_error": "On insulators without a U in our tests, it told rightly whether a magnet has a net moment or is an antiferromagnet in 124 of 135, missed measured ordered moments by 0.4 μB on average, and gave an order to 9 of 22 that really have none. Its competing phases and elements may have used any of our builds. Put on one zero, their energies agreed within 0.13 meV per atom in nine of ten, but about one magnetic run in fifty ended in another state."}, "notes": ["The moments are spins alone, and a site's is that within a sphere whose radius is about 0.4 of its atom's shortest bond.", "A label such as Mn1 counts that element's sites, in the structure's order.", "The competing phase MnS in space group F-43m has its ions in tetrahedra, and isn't the usual form, which is rock salt."], "caution": "Some of these results are doubtful; see the notes after them.", "structure": {"cell": {"a": 3.599, "b": 11.066, "c": 6.375}, "sites": [["Mn", "2a", 0, 0, 0], ["Mn", "4e", 0.5, 0.2079, 0.1141], ["S", "2b", 0.5, 0, 0.2449], ["S", "4d", 0, 0.191, 0.8377]], "relaxed_in": "r²SCAN", "starting_structure": "a calculated one from the Alexandria database"}, "values": {"magnetic_order": "antiferromagnetic", "kind_of_order_is_decided_in_this_method": true, "net_moment_μB_per_formula_unit": 0.0, "site_moments_μB": {"Mn1": [3.96, -3.96], "Mn2": [4.14, -4.14]}, "list_of_orders": [{"order": "the ground state's order (spins opposed in all of the Mn1–Mn2 pairs at 3.03 Å, all of the Mn2–Mn2 pairs at 3.36 Å, none at 4.62 Å and all at 4.93 Å)", "energy_meV_per_magnetic_atom": -3.9}, {"order": "spins opposed in all of the Mn1–Mn2 pairs at 3.03 Å, half of the Mn2–Mn2 pairs at 3.36 Å, none at 4.62 Å and half at 4.93 Å", "energy_meV_per_magnetic_atom": -3.2}, {"order": "spins opposed in all of the Mn1–Mn2 pairs at 3.03 Å, none of the Mn2–Mn2 pairs at 3.36 Å, none at 4.62 Å and none at 4.93 Å", "energy_meV_per_magnetic_atom": 0}, {"order": "spins opposed in half of the Mn1–Mn2 pairs at 3.03 Å, none of the Mn2–Mn2 pairs at 3.36 Å, all at 4.62 Å and all at 4.93 Å", "energy_meV_per_magnetic_atom": 57}]}, "ground_state": {"method": "r²SCAN", "program": "dft", "energy_above_hull_meV_per_atom": 140}, "notes_on_the_results": {"notes": ["By their coarse meshes of k-points, the list's energies can be several meV off.", "The crystal lies 140 meV per atom above another structure of this formula, a measured one (COD 9008854) in space group F-43m.", "Another structure of this formula, a measured one (COD 9008675) in space group Fm-3m, lies 96 meV per atom below the crystal.", "Spins are opposed in all of the Mn1–Mn2 pairs at 3.01 Å and in all of the Mn2–Mn2 pairs at 3.32 Å. The spins form alternating (101) layers, 1.6 Å apart. The pairs that S bridges at over 140° are Mn–S–Mn at 4.60 Å (140°), all parallel; and Mn–S–Mn at 4.90 Å (149°), all opposed.", "This is the lowest state found from 11 collinear starts. The list's distances and energies, per Mn, are from rougher runs with fewer k-points, on the structure relaxed from parallel spins. With the two compared states relaxed and with the full k-points, this state lies 10.2 meV per Mn below the state that parallel spins led to. Some spins of a parallel start turned over by themselves, so there is no relaxed parallel state to compare with. In rougher runs, whose k-points may differ, another magnetic order lies only 0.7 meV per Mn above the one that is given, and has a gap in r²SCAN that is about 0.3 eV narrower. The list leaves out further states, from +73 up.", "Without a U, the gap in r²SCAN of a compound with moments on an open d shell can be several times too narrow."]}}